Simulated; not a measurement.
{"formula": "YCo6Ga6", "space_group": "Immm", "property": "relaxed structure and formation energy", "method": {"name": "r²SCAN", "program": "dft", "known_error": "On magnetic metals in our tests, it missed measured formation enthalpies by 0.08 eV per atom and volumes by 2% on average. Its competing phases and elements may have used any of our builds. Put on one zero, their energies agreed within 0.13 meV per atom in nine of ten, but about one magnetic run in fifty ended in another state."}, "notes": ["A learned potential took the relaxation's first steps, and DFT finished it. No distortion of lower symmetry was looked for, except any that an order of spins or orbitals brings, so the crystal may be unstable against one.", "The hull is built from a list of measured and predicted phases of these elements, in the same method. Most of those were relaxed by a learned potential and then loosely by DFT, which in a few left the potential's cell as it was.", "In our tests the cohesive energies of 22 transition metals missed by 0.4 eV per atom on average, and a compound carries its elements' errors in proportion.", "The states at the Fermi level are averaged over about 0.1 eV.", "A label such as Co1 counts that element's sites, in the structure's order.", "The formation energy is relative to hcp Y (ferromagnetic in r²SCAN, unlike the real metal; the moments lower that metal by about 40 meV per Y atom), ferromagnetic fcc Co (lower in r²SCAN than its usual form) and α-Ga.", "Our list of phases has no other structure of this formula, so none was compared.", "The relaxed crystal is itself among the listed phases, one from the Materials Project.", "r²SCAN puts the magnetic metals Cr, Fe and Co too low in energy beside many of their compounds, so one that has been made can seem unstable, most of all where that element is among its competing phases. In our tests, the formation energies of CoSb, Co₂P, Zr₂Co, HfCo₂, FeGe, FeSi and Cr₃Si lay about 0.1 to 0.2 eV per atom above measured ones, but those of Pt's alloys with Cr or Fe (CrPt₃, FePt, FePt₃ and Fe₃Pt) lay about as far below.", "r²SCAN can give a metal moments that are too large, or that the real one lacks, and can choose the wrong order."], "caution": "Some of these results are doubtful; see the notes after them.", "values": {"formation_energy_eV_per_atom": -0.31, "energy_above_hull_meV_per_atom": 0, "cohesive_energy_eV_per_atom": 4.12, "band_gap_eV": 0.0, "states_at_fermi_level_per_eV_per_atom": 0.48, "unenhanced_sommerfeld_coefficient_mJ_per_K2_per_mol_of_atoms": 1.14, "density_g_per_cm3": 8.0, "volume_Å3_per_atom": 13.75, "magnetic_order": "antiferromagnetic", "kind_of_order_is_decided_in_this_method": false, "net_moment_μB_per_formula_unit": 0.0, "dimensions_of_bonding": 3, "is_polar": false, "nearest_neighbours_Å": {"Co–Co": 2.47, "Co–Ga": 2.49, "Y–Ga": 2.91}, "neighbours": {"Y": "8 Ga (2 at 2.91, 2 at 2.97 and 4 at 2.98 Å) and 12 Co (4 at 3.20 and 8 at 3.25 Å)", "Co1": "4 Co at 2.47 Å, 6 Ga (2 at 2.56, 2 at 2.61 and 2 at 2.63 Å) and 2 Y at 3.20 Å [distorted icosahedron]", "Co2": "4 Co (2 at 2.47 and 2 at 2.48 Å), 6 Ga (2 at 2.49 and 4 at 2.59 Å) and 2 Y at 3.25 Å [icosahedron]", "Ga1": "6 Co (4 at 2.59 and 2 at 2.63 Å), 7 Ga (1 at 2.63, 2 at 2.93 and 4 at 3.09 Å) and 1 Y at 2.91 Å", "Ga2": "6 Co (2 at 2.56 and 4 at 2.59 Å), 7 Ga (1 at 2.60, 2 at 2.81 and 4 at 3.09 Å) and 1 Y at 2.97 Å", "Ga3": "6 Co (4 at 2.49 and 2 at 2.61 Å), 4 Ga (2 at 2.81 and 2 at 2.93 Å) and 2 Y at 2.98 Å"}, "lowest_mixture_of_other_formulas": [{"formula": "CoGa", "space_group": "Pm-3m", "share_of_atoms": 0.615, "formation_energy_eV_per_atom": -0.189, "structure_is_from": "the Materials Project"}, {"formula": "YGa2", "space_group": "P6/mmm", "share_of_atoms": 0.231, "formation_energy_eV_per_atom": -0.773, "structure_is_from": "the Materials Project"}, {"formula": "Co", "share_of_atoms": 0.154}], "energy_above_that_mixture_meV_per_atom": -16}, "structure": {"cell": {"a": 4.959, "b": 8.444, "c": 8.539}, "sites": [["Y", "2a", 0, 0, 0], ["Co", "4h", 0, 0.261, 0.5], ["Co", "8k", 0.25, 0.25, 0.25], ["Ga", "4g", 0, 0.3442, 0], ["Ga", "4i", 0, 0, 0.3476], ["Ga", "4j", 0.5, 0, 0.1938]], "relaxed_in": "r²SCAN", "before_relaxation": {"source": "a calculated one from the Materials Project", "space_group": "Immm", "cell": {"a": 5.038, "b": 8.207, "c": 8.634}, "sites": [["Y", "2a", 0, 0, 0], ["Co", "4h", 0, 0.2614, 0.5], ["Co", "8k", 0.25, 0.25, 0.25], ["Ga", "4g", 0, 0.3412, 0], ["Ga", "4i", 0, 0, 0.3459], ["Ga", "4j", 0.5, 0, 0.1888]]}}, "notes_on_the_results": {"notes": ["The magnetic order is undecided, since the lowest states are too close to rank with confidence."]}, "run_times": {"relaxation_and_ground_state": ["The learned potential PET-OMat, first guess at the structure, which DFT may not use (13 atoms): 9 s on 4 vCPUs (AMD EPYC).", "r²SCAN single point, 2 runs (13 atoms): 13 s (48 k-points, spin-polarised) and 16 s (256 k-points, light settings) on 4 vCPUs.", "r²SCAN single point, 19 runs (spin-polarised): from 11 s (13 atoms, 256 k-points, light settings) to 56 s (26 atoms, 250 k-points) on 16 vCPUs (AMD EPYC), summing to 8.7 min.", "r²SCAN relaxation, 4 runs (spin-polarised): from 19 s (13 atoms, 256 k-points, 5 steps) to 56 s (26 atoms, 108 k-points, 5 steps) on 16 vCPUs (AMD EPYC), summing to 2.7 min.", "r²SCAN single point (13 atoms, 256 k-points, spin-polarised, light settings): 3.6 min on 32 vCPUs (AMD EPYC).", "r²SCAN single point with band energies (26 atoms, 250 k-points, bands at 116 k-points, spin-polarised): 96 s on 16 vCPUs (AMD EPYC).", "Together these used 5.4 vCPU-hours."]}}